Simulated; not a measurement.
{"formula": "MgRuO4", "space_group": "P2/c", "property": "band gap and magnetic moments under pressure", "method": {"name": "r²SCAN, from cells of slightly less and more volume with the shape and atoms relaxed, at 0 K", "program": "dft", "known_error": "In our tests of r²SCAN on nine mostly stiff crystals without moments, the gap's dE/d ln V was on average 1.0 eV from the measured one and its dE/dP 7 meV per GPa, though a soft crystal's error per GPa can be many times that, and those tests say nothing of a magnet's slopes."}, "notes": ["The remaining notes are on the crystal's structure and ground state.", "r²SCAN can choose the wrong magnetic order, or give one to a crystal that really has none."], "caution": "Some of these results are doubtful; see the notes after them.", "structure": {"cell": {"a": 4.637, "b": 5.502, "c": 5.048, "beta": 92.88}, "sites": [["Mg", "2e", 0, 0.1655, 0.25], ["Ru", "2f", 0.5, 0.6623, 0.25], ["O", "4g", 0.236, 0.1328, 0.6066], ["O", "4g", 0.2881, 0.3834, 0.0701]], "relaxed_in": "r²SCAN", "starting_structure": "a calculated one from the Open Quantum Materials Database"}, "values": {"gap_slope_with_pressure_meV_per_GPa": -6.1, "gap_slope_with_log_volume_eV": 0.88, "least_direct_gap_slope_with_log_volume_eV": 1.03, "log_moment_slope_with_log_volume": 0.44, "hydrostatic_bulk_modulus_GPa": 144}, "ground_state": {"method": "r²SCAN", "program": "dft", "energy_above_hull_meV_per_atom": 43, "band_gap_eV": 0.21, "magnetic_order": "antiferromagnetic"}, "notes_on_the_results": {"notes": ["With 1% less and more volume (steps of 0.01 in ln V), and the shape and atoms relaxed, in the same magnetic order, the pressure changes by +1.48 and −1.40 GPa, which is a bulk modulus of 144 GPa. Each 1% of volume changes a by 0.45%, b by 0.32% and c by 0.24%, and the angles too.", "The r²SCAN gap changes by −7 meV when squeezed and by +10 meV when stretched, so dE/d ln V is 0.88 eV and dE/dP is −6.1 meV per GPa.", "The least direct gap changes by −9 meV when squeezed and by +11 meV when stretched, so its dE/d ln V is 1.03 eV and its dE/dP is −7.1 meV per GPa.", "The integral of the spin density's size, which is 0.31 μB per atom, changes by −0.48% when squeezed and by +0.41% when stretched, so d ln m/d ln V is 0.44.", "A slope of under 1 eV in the volume is within the method's error, so even its sign is unsure.", "The remaining notes are on the crystal's structure and ground state.", "In its magnetic order, a distortion shifts atoms by up to 0.07 Å, which is averaged out in the structure that is given.", "Without a U, the gap in r²SCAN of a compound with moments on an open d shell can be several times too narrow.", "The ground state leaves out spin–orbit coupling, which is strong on Ru, and can change or remove the moments, and with them the order and any gap."]}, "run_times": {"this_property": ["r²SCAN relaxation in a fixed cell, 7 runs (48 atoms, 80 k-points, spin-polarised): from 49 s (3 steps) to 2.2 min (8 steps) on 16 vCPUs (AMD EPYC), summing to 9.1 min.", "r²SCAN single point with band energies, 3 runs (48 atoms, 80 k-points, spin-polarised): from 68 s (bands at 109 k-points) to 2.1 min (bands at 101 k-points) on 16 vCPUs (AMD EPYC), summing to 4.4 min.", "Together these used 3.6 vCPU-hours."]}}